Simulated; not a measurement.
{"formula": "BaSrCu10", "space_group": "Pmmm", "property": "orbital make-up of the electronic states", "method": {"name": "r²SCAN, with Löwdin's projections of the states", "program": "our DFT code", "known_error": "In our tests on 61 crystals, our DFT code and VASP agreed within 0.05 eV on a centre and 1 point on a share nine times in ten, but another choice of orbitals often changes a share by 10 to 60% of itself, and typically moves a centre by 0.1 eV, or by 0.3 for an early metal's d and 0.7 for a metal's p."}, "notes": ["Our DFT code projects the states on free atoms' orbitals, made orthogonal by Löwdin's method, and our own script averages over energy, so counts and shares are approximate.", "A shell's centre is the mean energy of the middle 80% of its filled states, over all its element's atoms, and its marks are the means around their 10% and 90% points. Its count includes its share of the bonds, so a formally empty shell has one too.", "Energies are from the Fermi level, and states are counted down to −12 eV, or −17 for Ba 5p. A shell may have gaps between its marks, so its centre is a mean and needn't be a level. Weight in a distant band can pull a mark far out, and the centre too.", "Densities of states are of both spins, and are converged to about 5%, except beside narrow peaks and in dips. Those at the Fermi level are averaged over about 0.1 eV, so beside a steep edge they take in its tail.", "The empty d shells of Ba and Sr are projected on for the shares, and not for the counts.", "The d shells of Ba and Sr are wide enough to take in part of the neighbours' states, so their weight at the Fermi level can be too high.", "These states are calculated without spin–orbit coupling, which would split Ba 5p."], "caution": "Some of these results are doubtful; see the notes after them.", "structure": {"cell": {"a": 3.959, "b": 5.313, "c": 9.207}, "sites": [["Ba", "1a", 0, 0, 0], ["Sr", "1g", 0, 0.5, 0.5], ["Cu", "1d", 0.5, 0, 0.5], ["Cu", "1f", 0.5, 0.5, 0], ["Cu", "2q", 0, 0, 0.3378], ["Cu", "2r", 0, 0.5, 0.1714], ["Cu", "4v", 0.5, 0.2545, 0.2575]], "relaxed_in": "r²SCAN", "starting_structure": "a calculated one from the Alexandria database"}, "values": {"filled_shells": {"Ba 5p": {"electrons_per_atom": 6.0, "centre_eV": -13.55, "lower_mark_eV": -13.8, "upper_mark_eV": -12.1}, "Cu 3d": {"electrons_per_atom": 9.8, "centre_eV": -3.06, "lower_mark_eV": -4.1, "upper_mark_eV": -2.1}}, "states_at_the_fermi_level_per_eV_per_atom": 0.45, "mean_states_per_eV_per_atom_in_ranges_from_the_fermi_level": {"−1.5 to 0 eV": 0.3, "−0.3 to 0 eV": 0.43, "0 to 0.3 eV": 0.38, "0 to 1.5 eV": 0.45}, "shares_at_the_fermi_level_percent": {"Cu 3d": 21, "Ba 5d": 17, "Sr 4d": 13, "the rest": 48}, "states_at_the_fermi_level_per_eV_per_atom_of_its_element": {"Ba 5d": 0.93, "Sr 4d": 0.73, "Cu 3d": 0.11}}, "ground_state": {"method": "r²SCAN", "program": "our DFT code", "energy_above_hull_meV_per_atom": 37, "magnetic_order": "none"}, "notes_on_the_results": {"notes": ["Within 1.5 eV of the Fermi level the density of states, per eV and atom and averaged over about 0.1 eV, is highest (0.51) at +0.75 eV. Within 1.5 eV of the Fermi level it is lowest (0.24) at −0.75 eV.", "The rest of the states lies in shells that aren't named, such as most elements' outer s, or in no orbital, as between the atoms. At the Fermi level it is so large that the named shells are a poor description. Most metals' empty p shells aren't projected on, so their neighbours' counts and shares take in part of that weight."]}, "run_times": {"this_property": ["Our DFT code, r²SCAN single point with density of states, 2 runs (12 atoms, 252 k-points, 1,547-point k-mesh for the density of states): 49 to 59 s each on 16 vCPUs (Intel Xeon).", "Of these, the runs added for the analysis of the shells (methods run: r²SCAN) used 13 vCPU-minutes.", "Of these, the runs added for the analysis of the Fermi level (methods run: r²SCAN) used 16 vCPU-minutes.", "A calculation may also rest on runs that weren't added for it."]}}